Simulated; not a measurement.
{"formula": "LaAs2", "space_group": "Cc", "property": "point defect", "of": {"defect": "interstitial H"}, "method": {"name": "HSE06 supercell at one k-point, with the atoms held where r²SCAN left them after a search in PBEsol, and corrected for its size", "program": "VASP 6.6.1, with our DFT code for the band gap and the permittivities, and pydefect 0.10.1 for the correction", "known_error": "Hydrogen's levels were 0.09 eV from measured ones on average in eight semiconductors."}, "notes": ["Charges from +1 to −1 were calculated, in a supercell of 48 atoms whose images lie 9.8 Å apart. There, at one mean-value k-point, away from Γ, VASP relaxed 13 defect structures with PBEsol, and then, with r²SCAN, the best at each charge that the defect held. A relaxation stops, often at its first step in the second functional, once it is predicted to gain under 4 meV more in the first or 8 meV in the second, and that gain is counted. One that runs out of steps may have up to 50 meV left. The size correction (after Kumagai and Oba) uses a static permittivity of 25 to 26 by axis.", "Only its likeliest places were calculated, so a lower one may have been missed. Only the nearest neighbours are listed, so longer bonds may be left out."], "caution": "Some of these results are doubtful; see the notes after them.", "values": {"host_band_gap_eV": 1.05, "stable_charges": [1, -1], "transition_levels": [{"charges": "+1/-1", "above_valence_band_eV": 0.93, "below_conduction_band_eV": 0.12}]}, "structure": {"cell": {"a": 12.981, "b": 14.556, "c": 9.155, "beta": 134.81}, "sites": [["La", "4a", 0, 0.0405, 0], ["La", "4a", 0.1048, 0.4584, 0.304], ["La", "4a", 0.1833, 0.2218, 0.6023], ["La", "4a", 0.3898, 0.1973, 0.2067], ["As", "4a", 0.0803, 0.1286, 0.7864], ["As", "4a", 0.2029, 0.3772, 0.0967], ["As", "4a", 0.2926, 0.1274, 0.4276], ["As", "4a", 0.3136, 0.0256, 0.6752], ["As", "4a", 0.3201, 0.3735, 0.9687], ["As", "4a", 0.3947, 0.3725, 0.6937], ["As", "4a", 0.479, 0.1188, 0.9879], ["As", "4a", 0.4858, 0.2477, 0.6289]], "relaxed_in": "r²SCAN", "starting_structure": "a measured one from the Crystallography Open Database"}, "ground_state": {"method": "r²SCAN", "program": "our DFT code", "energy_above_hull_meV_per_atom": 0, "magnetic_order": "none"}, "notes_on_the_results": {"notes": ["VASP then ran HSE06 on three of the defect's structures and on the perfect cell, with the atoms held. Those are the states that were stable in r²SCAN or might become so, and the hybrid hasn't tested any other charge. The valence-band top is the perfect cell's highest level, moved by r²SCAN's step from its k-point to the true top, and the gap of 1.1 eV is HSE06's by our DFT code.", "As the Fermi level rises through the gap, the defect's charge goes from +1 to −1. (+1/−1) lies 0.93 eV above the valence-band top and 0.12 eV below the conduction-band bottom. It takes more than one electron at once (negative U), and there the charge 0 lies 0.11 eV higher by a hydrogen-like estimate.", "Counting from the valence-band top, the study from r²SCAN's energies, in the same gap, has (+1/−1) at 0.86 eV.", "At a charge of +1, it has 1 As at 1.55 Å. At a charge of −1, it has 1 As at 1.62 Å.", "Much of the conduction-band bottom lies on La, whose 4f levels r²SCAN misplaces, so the defect's levels are less sure than usual.", "Another form of this crystal is 1 meV per atom lower, so this one may be unstable to a distortion that this supercell can't hold.", "The remaining notes are on the crystal's structure and ground state.", "At its size, the gap in r²SCAN is typically 20 to 40% too narrow, by our tests, and can be under half the real one."]}, "run_times": {"this_property": ["Our DFT code, r²SCAN single point (24 atoms, 16 k-points): 32 s on 4 vCPUs (Intel Xeon).", "Our DFT code, HSE06 single point with band energies (24 atoms, 3×3×3 k-mesh, bands at 3 k-points): 11 min on 32 vCPUs (Intel Xeon).", "Our DFT code, r²SCAN single point with band energies (24 atoms, 36 k-points, bands at 4 k-points): 29 s on 16 vCPUs (Intel Xeon).", "Our DFT code, r²SCAN DFPT Γ-point phonons, permittivity and Born charges with their ground state (24 atoms, 48 k-points, further k-points of its own for the field's response): 14 min on 16 vCPUs (Intel Xeon).", "pydefect, finite-size charge corrections, 15 runs: 2 to 3 s each on 4 vCPUs, summing to 33 s.", "Its runs, timed or not, include those on the perfect crystal, and the semilocal search for the defect's structures."]}}